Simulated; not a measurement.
{"formula": "Y2Ir4ZnGe3", "space_group": "P-4m2", "property": "relaxed structure and formation energy", "method": {"name": "r²SCAN", "program": "our DFT code", "known_error": "On alloys and other crystals with few anions or none in our tests, it missed measured formation enthalpies by 0.05 eV per atom and volumes by 1.5% on average. Its competing phases and elements may have used any of our builds. Put on one zero, their energies agreed within 0.13 meV per atom in nine of ten, but about one magnetic run in fifty ended in another state."}, "notes": ["A learned potential took the relaxation's first steps, and DFT finished it. No distortion of lower symmetry was looked for, except any that an order of spins or orbitals brings, so the crystal may be unstable against one.", "The values with spin–orbit coupling rest on a further run, with no atom moved. All the others leave it out. In our tests on six compounds, our DFT code and VASP differed by 0.01 eV per atom on average in the coupling's effect on the formation energy.", "The hull is built from a list of measured and predicted phases of these elements, in the same method. Most of those were relaxed by a learned potential and then loosely by DFT, which in a few left the potential's cell as it was.", "In our tests the cohesive energies of 22 transition metals missed by 0.4 eV per atom on average, and a compound carries its elements' errors in proportion.", "The states at the Fermi level are averaged over about 0.1 eV.", "A label such as Ir1 counts that element's sites, in the structure's order.", "The formation energy is relative to hcp Y (ferromagnetic in r²SCAN, unlike the real metal; the moments lower that metal by about 40 meV per Y atom), fcc Ir, hcp Zn and diamond Ge.", "Our list of phases has no other structure of this formula, so none was compared."], "structure": {"cell": {"a": 4.143, "c": 10.28}, "sites": [["Y", "2g", 0, 0.5, 0.2494], ["Ir", "1a", 0, 0, 0], ["Ir", "1b", 0.5, 0.5, 0], ["Ir", "2g", 0, 0.5, 0.6356], ["Zn", "1c", 0.5, 0.5, 0.5], ["Ge", "1d", 0, 0, 0.5], ["Ge", "2g", 0, 0.5, 0.8689]], "relaxed_in": "r²SCAN", "before_relaxation": {"source": "a calculated one from the Alexandria database", "space_group": "P-4m2", "cell": {"a": 4.167, "c": 10.421}, "sites": [["Y", "2g", 0, 0.5, 0.2482], ["Ir", "1a", 0, 0, 0], ["Ir", "1b", 0.5, 0.5, 0], ["Ir", "2g", 0, 0.5, 0.6368], ["Zn", "1c", 0.5, 0.5, 0.5], ["Ge", "1d", 0, 0, 0.5], ["Ge", "2g", 0, 0.5, 0.8688]]}}, "values": {"formation_energy_eV_per_atom": -0.798, "energy_above_hull_meV_per_atom": 47, "cohesive_energy_eV_per_atom": 5.78, "band_gap_eV": 0.0, "states_at_fermi_level_per_eV_per_atom": 0.57, "unenhanced_sommerfeld_coefficient_mJ_per_K2_per_mol_of_atoms": 1.35, "density_g_per_cm3": 11.58, "volume_Å3_per_atom": 17.64, "magnetic_order": "none", "formation_energy_with_spin_orbit_eV_per_atom": -0.782, "band_gap_with_spin_orbit_eV": 0.0, "states_at_fermi_level_with_spin_orbit_per_eV_per_atom": 0.55, "dimensions_of_bonding": 3, "is_polar": false, "nearest_neighbours_Å": {"Ir–Ge": 2.4, "Ir–Zn": 2.5, "Y–Ir": 3.16}, "neighbours": {"Y": "8 Ir (4 at 3.16 and 4 at 3.30 Å), 6 Ge (4 at 3.17 and 2 at 3.31 Å) and 2 Zn at 3.31 Å [1 more Ge at 3.91 Å]", "Ir1 and Ir2": "4 Ge at 2.47 Å, 4 Ir at 2.93 Å and 4 Y at 3.30 Å", "Ir3": "3 Ge (1 at 2.40 and 2 at 2.50 Å), 2 Zn at 2.50 Å and 4 Y at 3.16 Å", "Zn": "4 Ir at 2.50 Å, 4 Ge at 2.93 Å and 4 Y at 3.31 Å [distorted cuboctahedron]", "Ge1": "4 Ir at 2.50 Å, 4 Zn at 2.93 Å and 4 Y at 3.31 Å [distorted cuboctahedron]", "Ge2": "5 Ir (1 at 2.40 and 4 at 2.47 Å) and 4 Y at 3.17 Å"}, "shortest_distances_of_other_pairs_Å": {"Ge–Ge": 3.98}, "lowest_mixture_of_other_formulas": [{"formula": "Y4Ir7Ge6", "space_group": "Im-3m", "share_of_atoms": 0.85, "formation_energy_eV_per_atom": -0.942, "structure_is_by_analogy": true}, {"formula": "Ir4Zn9", "space_group": "I4/mmm", "share_of_atoms": 0.13, "formation_energy_eV_per_atom": -0.305, "structure_is_from": "our own calculations"}, {"formula": "IrZn", "space_group": "C2/m", "share_of_atoms": 0.02, "formation_energy_eV_per_atom": -0.24, "structure_is_from": "OQMD"}], "energy_above_that_mixture_meV_per_atom": 47}, "notes_on_the_results": {"notes": ["No lower state came from starting with parallel or opposed spins."]}, "run_times": {"relaxation_and_ground_state": ["The learned potential PET-MAD, first guess at the structure, which DFT may not use (10 atoms): 12 s on 4 vCPUs (Intel Xeon).", "Our DFT code, r²SCAN single point, 11 runs: from 15 s (10 atoms, 196 k-points, light settings) to 71 s (20 atoms, 98 k-points, spin-polarised, light settings) on 4 vCPUs (AMD EPYC), summing to 5.5 min.", "Our DFT code, r²SCAN single point (20 atoms, 108 k-points, spin-polarised, light settings): 33 s on 16 vCPUs (AMD EPYC).", "Our DFT code, r²SCAN relaxation (10 atoms, 256 k-points, 6 steps): 15 s on 16 vCPUs (AMD EPYC).", "Our DFT code, r²SCAN single point with band energies (10 atoms, 256 k-points, bands at 126 k-points): 35 s on 16 vCPUs (Intel Xeon).", "Our DFT code, r²SCAN single point with density of states (10 atoms, 147 k-points, 1,176-point k-mesh for the density of states): 37 s on 4 vCPUs (AMD EPYC).", "Our DFT code, r²SCAN+SOC single point with density of states (10 atoms, 147 k-points, 1,176-point k-mesh for the density of states): 39 s on 16 vCPUs (AMD EPYC).", "Together these used 58 vCPU-minutes."]}}